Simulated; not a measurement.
{"material": "amorphous Ge₂₁S₇₉", "nominal_atomic_percent": {"Ge": 21.0, "S": 79.0}, "how_its_cells_were_made": "A learned potential (a NEP) cooled 6 melts of about 100 atoms (starting temperature 1200 K) at 0.7 K/ps, under 0.3 GPa, and another, PET-MAD, annealed them. VASP, in r²SCAN+rVV10 without spin, then relaxed each glass's atoms and volume at 0 K. The melts were cooled under a load, which was chosen to bring six trial glasses near their measured densities. So fast a quench leaves more disorder than a real glass has, and the composition may really crystallise or unmix.", "cell": "Number 5 of 6. One cell's values scatter about the glass's.", "atoms_in_the_cell": {"Ge": 21, "S": 79}, "structure": {"method": "A learned potential's quench, last relaxed in r²SCAN+rVV10 by our DFT code.", "cubic_cell_side_angstrom": 14.12, "positions_angstrom": {"Ge": [[8.33, 9.22, 3.89], [10.79, 8.99, 13.09], [8.05, 1.3, 11.86], [0.57, 12.82, 10.15], [3.58, 0.74, 0.7], [7.23, 3.86, 4.67], [12.71, 8.56, 7.81], [2.96, 7.99, 0.5], [9.4, 5.57, 13.33], [1.61, 5.55, 6.98], [0.55, 0.63, 12.97], [6.18, 13.14, 13.33], [5.38, 10.22, 4.37], [6.15, 9.2, 1.15], [12.84, 7.32, 10.93], [0.44, 11.46, 7.07], [1.74, 5.58, 9.9], [9.96, 8.71, 9.73], [8.78, 1.8, 6.8], [4.35, 3.53, 6.09], [1.13, 2.67, 1.4]], "S": [[2.54, 8.57, 3.77], [13.67, 8.99, 9.78], [13.88, 6.04, 5.81], [12.83, 10.05, 1.45], [10.68, 9.51, 7.78], [8.96, 0.4, 13.75], [3.24, 10.05, 5.02], [7.14, 3.34, 11.98], [6.21, 0.15, 11.39], [12.71, 7.9, 13.07], [8.95, 7.7, 12.89], [8.29, 12.55, 13.67], [3.08, 5.26, 5.39], [4.13, 7.33, 11.46], [8.22, 8.66, 1.73], [1.94, 9.41, 1.96], [4.54, 2.37, 4.17], [10.34, 4.37, 5.32], [10.89, 6.68, 10.04], [0.74, 0.58, 2.2], [11.51, 4.96, 13.8], [6.6, 11.78, 5.43], [8.65, 4.6, 11.41], [6.31, 9.9, 13.11], [10.39, 0.18, 6.78], [13.91, 9.51, 6.19], [3.47, 5.4, 11.35], [2.77, 8.56, 12.42], [11.66, 1.12, 5.51], [9.97, 13.34, 10.36], [7.09, 11.63, 9.42], [12.96, 8.14, 2.61], [0.63, 12.67, 5.2], [14.08, 0.72, 10.83], [13.2, 12.43, 8.52], [1.67, 0.14, 6.06], [5.59, 3.85, 3.15], [0.07, 2.72, 13.57], [8.15, 4.76, 0.9], [4.96, 7.3, 1.2], [6.5, 8.34, 4.81], [9.62, 1.28, 10.25], [2.61, 13.89, 2.47], [1.67, 6.18, 0.42], [5.28, 10.89, 2.24], [10.92, 10.19, 0.92], [9.67, 3.69, 1.87], [1.88, 5.62, 2.43], [11.13, 7.46, 2.84], [2.74, 0.09, 12.87], [8.09, 1.81, 4.7], [13.48, 13.23, 0.01], [9.84, 3.8, 7.23], [9.01, 12.42, 8.86], [7.18, 9.89, 8.38], [8.3, 11.45, 4.3], [2.62, 12.81, 9.26], [4.85, 11.36, 13.02], [7.75, 8.36, 9.66], [10.33, 8.43, 4.56], [0.3, 4.36, 2.64], [13.08, 2.1, 6.75], [14.08, 5.51, 11.24], [5.73, 0.4, 0.92], [12.57, 6.34, 7.37], [8.77, 5.48, 4.54], [1.42, 3.89, 8.45], [3.92, 2.07, 7.74], [12.83, 12.06, 12.56], [3.27, 2.93, 0.98], [10.81, 3.09, 0.31], [0.62, 1.85, 5.6], [7.13, 1.17, 8.27], [6.31, 4.4, 6.62], [2.13, 7.18, 8.42], [2.39, 11.08, 8.16], [0.47, 11.32, 11.81], [10.49, 10.25, 11.27], [5.42, 0.74, 7.2]]}}, "density": {"method": "The volume that VASP's r²SCAN+rVV10 gave after the learned potential's quench.", "known_error": "It was about 4% under the measured density in 32 chalcogenide glasses and films.", "g_per_cm3": 2.39}, "thermal_conductivity": {"method": "Calculated by the harmonic theory of Allen and Feldman, in r²SCAN+rVV10 without spin, by our plane-wave PAW DFT code. That relaxed the cell's atoms again at its volume, to 0.003 eV/Å, and found its force constants by perturbation theory, at 300 eV and Γ. They were interpolated to 4×4×4 wavevectors, with the long-ranged forces of the Born charges. A mode's diffusivity sums its couplings to the others by the heat flux, and we gave that sum's delta function a Gaussian's standard deviation of 0.63 meV, which is four spacings of the lower half of the modes. The modes have Bose–Einstein statistics, and the structure is frozen at every temperature. Anharmonicity, the long free paths of sound waves, any electrons' heat and a film's interfaces are left out.", "known_error": "It usually reads low, and it failed its check on changes. For about 35 chalcogenide glasses and films at room temperature, it gave a median of about 0.75 of the measured value, and 0.6 to 1.15 for eight in ten. Most bulk selenides read about 0.7, as did Ge₂Sb₂Te₅, the best-measured film, while one laboratory's films and two Te-rich glasses mostly read high. It followed the changes among bulk Ge–Ga–Se glasses, but among like tellurides it did worse than assuming none. Other temperatures are unchecked, and many such glasses soften or crystallise below 600 K.", "at_300_k_w_per_m_k": 0.148, "along_x_y_and_z_at_300_k_w_per_m_k": [0.155, 0.156, 0.133], "by_temperature_w_per_m_k": {"100 K": 0.122, "150 K": 0.135, "200 K": 0.142, "250 K": 0.146, "300 K": 0.148, "400 K": 0.151, "500 K": 0.152, "600 K": 0.153}}, "dielectric_response": {"method": "Perturbation theory in r²SCAN+rVV10 by our DFT code, on one shifted k-point, with the ions' part from the harmonic modes at Γ. One soft mode can dominate that part in a cell.", "known_error": "These weren't checked against measurements, and defect levels in a quenched cell's gap can inflate them. In 99 chalcogenide cells the electronic constant was a median 6% above that of a method in VASP, and the static one 9%.", "electronic_dielectric_constant": 4.33, "static_dielectric_constant": 5.28, "mean_born_charges_e": {"Ge": 2.34, "S": -0.62}}, "run_times": ["r²SCAN+rVV10 relaxation, perturbation theory with a field and Allen–Feldman sums in our DFT code (100 atoms): 589 s on 16 vCPUs (AMD EPYC)."]}